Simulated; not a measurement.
{"step": "CH3CH2C(O)CHCHCCHCH* + O* → CH3CH2C(O)CCHCCHCH* + OH*", "face": "Mo(110)", "about": "Part of a network of reactions for the thermal atomic layer deposition of Mo on itself. The slab was cut from the crystal at rev-vdW-DF2's lattice (a = 3.149 Å), and is 6.7 Å thick, with its lowest 50% of atoms held. In rev-vdW-DF2's tests of this slab with Cl, CO and an adatom, a finer k-mesh than the energies' moved an energy of adsorption by up to 0.03 eV (1.5%), a wider cell (where the site was the same) by 0.02 eV (0.8%), and more held layers by 0.02 eV (0.9%), where the percentages are of those energies' mean size. ", "method": "Plane-wave PAW DFT in our DFT code. rev-vdW-DF2 made the structures and vibrations, from starts that learned potentials proposed, and r²SCAN+rVV10, optB88-vdW and RPBE are single points on those structures. optB88-vdW is close kin to rev-vdW-DF2, so their agreement shows little, and RPBE has no dispersion, so it binds large fragments too weakly. A star marks what is adsorbed. Each fragment is alone in its cell on a clean face, where a film that grows is crowded and rough. Energies are electronic, with no zero-point energy unless they say so. The slab is Mo100, with its lowest 50 atoms held, in a cell of 1.75 nm² by 25 Å, with a dipole correction. Its k-mesh is 2×2 shifted for structures and 3×3 for energies, which are extrapolated from a Gaussian smearing of 0.2 eV. Each energy had a search for lower electronic states. rev-vdW-DF2's also tested for a magnet, and the other methods have spin only where it found one. Wavenumbers are with the slab held still, so by the reduced mass the stretch of a bond to one of its atoms is too low, by up to about half where that atom is much the lighter. Reactants and products are each at their lowest found, and apart, from runs that aren't among those timed here. Atoms count as bonded within 1.22 times the sum of their covalent radii plus 0.1 Å, and hollows of different stacking aren't told apart.", "search": "The learned potential PET-MAD began 18 scans and 40 guesses with the bonds half made, and refined the lowest, which it also tried at 24 other places. Another learned potential climbed from 32 copies of the lowest tops. DFT tried 3 of the lowest paths, and a lower one may exist. Moves between sites and conformers are taken to be faster than the step. One calculator jumped between all these structures, which is the likely cause of any warning on its trajectory's energy.", "known_errors": ["Against 15 barriers of small molecules on Ru, Rh, Ir and NiAl, derived from measurements (three are those of functionals that match molecular beams, one of them RPBE), the mean absolute error was 0.41 eV (46% of the mean size) in rev-vdW-DF2, 0.50 (55%) in r²SCAN+rVV10, 0.35 (39%) in optB88-vdW and 0.16 (18%) in RPBE. On average rev-vdW-DF2 put the 7 from the gas 0.56 eV (77%) too low, the 5 splittings on the surface 0.29 eV (31%) too low and the 3 recombinations 0.28 eV (22%) too high. In rev-vdW-DF2, 29 differences between them of over 0.2 eV (0.87 on average) were 58% off, and 86% had the right sign. So rev-vdW-DF2 missed our pass mark (0.2 eV and 25%, with differences under 50% off and 85% right in sign). RPBE met it. Trends between faces are barely tested. No measured case had a halogen, a precursor or a large ligand, or was on Mo or a silicide.", "A random 162 steps were searched again on PET-MAD alone, about three times as hard and from another seed. In rev-vdW-DF2 its top was over 0.1 eV lower (about 14% of a typical barrier) in 24, and that much higher in 11. Only 10 of the lower ones were converged saddles that lead to the products, and those were at most 0.5 eV lower.", "As a test of the program alone, VASP made r²SCAN+rVV10 single points on the same structures for 1099 steps of smaller fragments without spin. Its barriers differed from our DFT code's by a mean 0.004 eV (0.6% of their mean size), and by at most 0.03."], "outcome": "The top is a saddle that was converged on DFT's forces, with a negative curvature along its mode. DFT relaxations from its two sides gave the structures before and after it. Those could stop at 0.05 eV/Å, so either may be a shelf and no true minimum.", "top_above_the_reactants_eV": {"rev-vdW-DF2": 1.39, "r²SCAN+rVV10": 1.46, "optB88-vdW": 1.47, "RPBE": 1.46, "range": "0.08 eV, 6% of their mean size (0.08 eV without RPBE)"}, "reaction_energy_eV": {"rev-vdW-DF2": 0.62, "r²SCAN+rVV10": 0.55, "optB88-vdW": 0.68, "RPBE": 0.59, "range": "0.13 eV, 21% of their mean size (0.13 eV without RPBE)", "signs": "agree"}, "rates": {"about": "By transition-state theory, at kT/h over the highest in free energy of the top and the two sides, with no tunnelling, diffusion or count of equivalent paths. Where two fragments meet, a constant is per site, and is to be multiplied by both coverages. The adsorbate's atoms vibrate harmonically on a rigid slab, with imaginary modes and those under 50 cm⁻¹ raised to that, which understates the entropy of what is loosely bound.", "°C": [200, 300, 400], "forward": {"rev-vdW-DF2_zero_point_change_to_the_top_eV": -0.12, "rev-vdW-DF2_prefactor_over_the_top_at_300_°C_per_s": "1.1e+13", "log10_rate_constant_per_s": {"rev-vdW-DF2": [-0.6, 1.8, 3.6], "r²SCAN+rVV10": [-1.3, 1.2, 3.0], "optB88-vdW": [-1.4, 1.2, 3.0], "RPBE": [-1.3, 1.3, 3.1], "range": [0.8, 0.6, 0.6], "range_without_RPBE": [0.8, 0.6, 0.6]}}, "backward": {"rev-vdW-DF2_zero_point_change_to_the_top_eV": -0.12, "rev-vdW-DF2_prefactor_over_the_top_at_300_°C_per_s": "2.6e+12", "log10_rate_constant_per_s": {"rev-vdW-DF2": [5.5, 6.7, 7.6], "r²SCAN+rVV10": [4.0, 5.5, 6.5], "optB88-vdW": [5.3, 6.5, 7.4], "RPBE": [4.5, 5.9, 6.8], "range": [1.5, 1.2, 1.1], "range_without_RPBE": [1.5, 1.2, 1.1]}}}, "in_rev-vdW-DF2": {"apart": {"CH3CH2C(O)CHCHCCHCH*": "C to 3 Mo (×2); C to 1 Mo (×3); C to 2 Mo; H to 1 Mo; O to 2 Mo", "O*": "O to 3 Mo", "CH3CH2C(O)CCHCCHCH*": "C to 3 Mo (×3); C to 2 Mo (×2); C to 1 Mo; O to 2 Mo", "OH*": "O to 3 Mo"}, "along_the_path": {"before": {"eV_against_the_top_on_the_structures_mesh": -0.98, "parting_C8–H9_Å": 1.13, "forming_H9–O19_Å": 2.21, "bonded": "C to 3 Mo (×2); C to 1 Mo (×3); C to 2 Mo; H to 1 Mo; O to 2 Mo; O to 3 Mo"}, "top": {"eV_against_the_top_on_the_structures_mesh": 0.0, "parting_C8–H9_Å": 1.52, "forming_H9–O19_Å": 1.24, "bonded": "C to 3 Mo (×2); C to 1 Mo (×3); C to 2 Mo; H to 1 Mo; O to 2 Mo; O to 3 Mo"}, "after": {"eV_against_the_top_on_the_structures_mesh": -0.57, "parting_C8–H9_Å": 2.83, "forming_H9–O19_Å": 0.97, "bonded": "C to 3 Mo (×3); C to 1 Mo (×3); O to 2 Mo; O to 3 Mo"}}, "at_the_top": {"bonds_to_the_slab_Å": {"C1–Mo(s)": [2.16, 2.27, 2.35], "C3–Mo(s)": [2.25], "C5–Mo(s)": [2.17, 2.38, 2.51], "C6–Mo(s)": [2.29], "C8–Mo(s)": [2.26, 2.37], "H9–Mo(s)": [1.97], "C10–Mo(s)": [2.27], "O11–Mo(s)": [2.15, 2.16], "O19–Mo(s)": [2.1, 2.16, 2.19]}, "own_bonds_Å": {"C1–C3": 1.45, "C3–C5": 1.45, "C5–C6": 1.46, "C6–C8": 1.45, "C8–C10": 1.47, "C10–O11": 1.38, "C10–C12": 1.51, "C12–C15": 1.53, "H9–O19": 1.24}, "bader_charge_e": -3.17, "bader_charges_e": {"C1": -0.63, "C3": -0.14, "C5": -0.47, "C6": -0.16, "C8": -0.48, "C10": 0.35, "O11": -1.09, "C12": 0.06, "C15": 0.03, "O19": -1.09}, "work_function_eV": {"clean": 4.84, "with_it": 4.44}, "d_band_centre_of_the_bonded_atoms_when_clean_eV": -0.2, "largest_move_of_a_slab_atom_Å": 0.2, "wavenumbers_cm-1": "1449i 63 98 105 155 222 245 268 284 301 315 341 357 387 393 405 421 431 442 471 511 531 598 625 672 751 759 781 812 956 988 1026 1041 1064 1085 1119 1144 1160 1188 1210 1242 1302 1310 1339 1352 1408 1430 1440 1476 2660 2883 2904 2965 2967 2988 2992 3025", "structure_Å": "C1 0.00 0.00 1.58; H2 0.75 -0.65 2.12; C3 -0.08 1.31 2.19; H4 0.55 1.54 3.06; C5 -0.98 2.33 1.68; C6 -0.92 3.68 2.22; H7 -0.20 3.88 3.03; C8 -1.85 4.70 1.80; H9 -3.37 4.71 1.87; C10 -1.64 6.10 2.21; O11 -2.55 7.03 1.75; C12 -0.90 6.49 3.46; H13 0.06 5.95 3.48; H14 -1.49 6.12 4.32; C15 -0.65 7.99 3.62; H16 -0.02 8.38 2.80; H17 -0.13 8.19 4.57; H18 -1.59 8.56 3.63; O19 -4.47 5.07 1.41; Mo(s) -1.29 -0.90 0.09; Mo(s) 0.59 1.59 0.06; Mo(s) 1.49 -0.98 0.05; Mo(s) -2.26 1.67 0.06; Mo(s) -0.35 4.14 0.06; Mo(s) -3.11 4.17 0.00; Mo(s) -1.23 6.74 0.07; Mo(s) -4.04 6.83 0.19; Mo(s) -5.85 4.23 0.08"}}, "notes": ["Whatever has over nine atoms other than H is in a wider cell than the rest. Each energy is taken against its own cell's clean slab."], "run_times": ["a search for a fragment's poses with the learned potential PET-MAD (118 atoms): 834 s on 16 vCPUs (AMD EPYC).", "a search for a step's saddles with the learned potential PET-MAD (119 atoms): 1,690 s on 16 vCPUs (AMD EPYC).", "rev-vdW-DF2 search for a saddle and its ends in our DFT code, with the learned potential PET-MAD choosing the steps (119 atoms): 2,219 s on 16 vCPUs (AMD EPYC).", "rev-vdW-DF2 relaxation of a slab in our DFT code (100 atoms): 112 s on 16 vCPUs (AMD EPYC).", "rev-vdW-DF2 single point on a slab in our DFT code, with a search for lower electronic states, 2 runs (100 atoms): 64 to 610 s each on 16 vCPUs (AMD EPYC).", "r²SCAN+rVV10 single point on a slab in our DFT code, with a search for lower electronic states, 2 runs (100 to 119 atoms): 253 to 406 s each on 16 vCPUs (AMD EPYC).", "optB88-vdW single point on a slab in our DFT code, with a search for lower electronic states, 2 runs (100 to 119 atoms): 78 to 157 s each on 16 vCPUs (AMD EPYC).", "RPBE single point on a slab in our DFT code, with a search for lower electronic states, 2 runs (100 to 119 atoms): 63 to 133 s each on 16 vCPUs (AMD EPYC).", "searches for saddles and their ends with a learned potential, and not DFT (119 atoms): 19 s on one shared H100.", "a run of our DFT code that needed more memory (119 atoms): 780 s on 16 vCPUs (AMD EPYC).", "rev-vdW-DF2 single point on a slab in our DFT code, with a search for lower electronic states (119 atoms): 390 s on 32 vCPUs (AMD EPYC).", "rev-vdW-DF2 force constants of an adsorbate by finite differences in our DFT code, 4 runs (119 atoms): 1,092 to 1,789 s each on 16 vCPUs (AMD EPYC)."]}